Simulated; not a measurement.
{"property": "formation energy and charge levels of a defect in a 2D semiconductor or insulator", "host": "monolayer PdSe₂ (pentagonal)", "formula": "PdSe2", "defect": "an adatom of Ni", "symbol": "Ni_ad", "series": ["Adatoms on monolayer PdSe₂, with what is put in changing", "Monolayers with Ni as an adatom, with the host changing"], "method": "Plane-wave PAW DFT in our DFT code, on a free-standing monolayer that repeats only in its plane, with no symmetry and no vibrations. r²SCAN+rVV10 made 134 rough relaxations in a cell of 48 sites at one k-point, from different sites, remade bonds, random moves and net spins, and from the lowest neutral shapes among 120 relaxations in the learned potential PET-MAD and in another. r²SCAN+rVV10 relaxed the lowest few at each charge in the main cell of 72 sites at Γ, and HSE06, which has no dispersion here, relaxed the lowest few of those, and each charge's shape at the next. r²SCAN+rVV10 also tried HSE06's lowest. rev-vdW-DF2 relaxed only r²SCAN+rVV10's lowest, or failing that HSE06's. Each of these three functionals has its own lattice, which is held. Forces were brought under 0.025 eV/Å. The charges from −2 to +2 were tried. The screened hybrid is a single point on HSE06's structure. It is r²SCAN with a share of exact exchange that follows the sheet's calculated screening, from 7% at short range to 100% at long range. Spin–orbit coupling is only in the values that name it, which are single points with any moment along the normal. Each listed charge's lowest state in the main cell was tested by our DFT code's search for lower electronic states. A charged cell is corrected to a lone defect by our own form of the dielectric-slab correction (after Komsa and others, Phys. Rev. X 4, 031044), with r²SCAN+rVV10's static polarisabilities and the far atoms' potentials.", "lab_check_and_known_error": "This kind missed its lab check for levels, sites and ionisation energies, and passed it for the type of doping. The levels were measured by tunnelling in Mo and W dichalcogenides on substrates, while these sheets are free, and are themselves uncertain by 0.1 to 0.35 eV. With spin–orbit shifts added, HSE06's one-electron levels missed 21 measured depths by 0.30 eV on average (14% of the gap, against a mark of 10%), mostly by being shallower, and ordered 87% of clearly different pairs rightly. Its charge transition levels missed 12 by 0.29 eV (15%), the screened hybrid's by 0.27 (14%), and both ordered only 55% rightly. HSE06 had the measured type of doping in 24 of 26 cases, and the site, shape or spin in 10 of 14, some of them measured on thicker crystals, and two hosts' ionisation energies missed by 3% on average. Before doubtful measurements were set aside those were 25 of 29, 10 of 15 and, for three hosts, 6%. No formation energy was checked against a measurement. In r²SCAN+rVV10, and mostly in Mo and W dichalcogenides, a cell about twice as large moved formation energies and levels by 0.02 eV on average (under 1% of the mean energy or gap), though a shallow carrier's can move by 0.2. In that functional VASP repeated 49 formation energies to 0.02 eV on average (0.7% of their mean size), and 99 levels to under 0.01 eV (0.3% of the gap). In 59 cases from across this kind, a search with three times the starts found an HSE06 state that was over 0.1 eV lower (4% of a typical gap) at 10 of 195 charges, by up to 0.85 eV, though at none in a Mo or W dichalcogenide.", "definitions": "A defect counts as named while its guests stay near their sites and no other atom leaves its own by most of a bond. Other defects of the same atoms, such as swaps, weren't searched in full. Charge transition levels are thermodynamic, between the lowest shapes and spins found at each charge, and include the weakly screened energy of charging a sheet in vacuum. Of the band gaps, only the screened hybrid's and G₀W₀'s have that energy too, so a level just beyond another method's edge (a negative depth) can be inside a free sheet's gap. The screened hybrid's depths can be a few tenths of an eV too large, as its gap is mostly wider than G₀W₀'s and lacks spin–orbit coupling. A substrate or a dielectric would narrow the gap, and make donors and acceptors shallower. A carrier spreads over the cell if its mean weight on the outer half of the atoms is over 60% of that on all. A charge that is only such a carrier isn't counted, and a method that doesn't hold a charge has no value for its levels. A defect that is positive at mid-gap acts as a donor, and one that is negative as an acceptor, while a neutral one may still be a deep trap. There two charges are given where a level lies within 0.1 eV, and a neutral defect's spread carrier counts as given up. The screening length is 2π times the in-plane polarisability. One-electron levels are Kohn–Sham eigenvalues above that method's valence band, aligned by the far atoms with no charge correction. They're among the ten bands on either side of the last filled one, less those that spread over the cell. Without spin or spin–orbit coupling each holds two electrons. HSE06's solid reservoirs have r²SCAN+rVV10's cells, which are scaled to its own minimum unless they hold layers, chains or molecules. In a limit that is rich in one of the host's elements, the monolayer sets the other's, and no further compound is considered. A method in which the monolayer is unstable against its elements has no such limits. Heights count from the bent sheet, and nearest atoms are in Å from the defect's middle, with z along the normal. Moments are Hirshfeld's. A small v is a vacancy.", "notes": ["HSE06 suits metals poorly, so its formation energies that rest on metallic Pd are less sure, though the levels don't rest on that. In HSE06, r²SCAN+rVV10 and rev-vdW-DF2 that metal has a cohesion of about 3.0, 4.4 and 4.0 eV an atom.", "The functionals differ over magnetic metals, and HSE06 suits them least, so formation energies from metallic Ni are less sure, though the levels don't rest on that. In HSE06, r²SCAN+rVV10 and rev-vdW-DF2 that metal has 0.9, 0.7 and 0.6 μB, and a cohesion of 3.4, 4.8 and 4.9 eV an atom.", "Ni_ad(+1) bends or strains the whole cell, so its energy depends on the cell's size.", "Ni_ad(0) ended with another shape in rev-vdW-DF2 than it started with.", "Ni_ad(-1) bends or strains the whole cell, so its energy depends on the cell's size.", "At the charge +2, HSE06 didn't hold a further hole at the defect.", "In HSE06 the level to the charge -2 lies well inside the conduction band, and isn't listed."], "host_values": {"lattice_constants_Å": {"HSE06": [5.681, 5.846], "r²SCAN+rVV10": [5.642, 5.846], "rev-vdW-DF2": [5.678, 5.882]}, "bonds_in_HSE06_Å": {"Se–Se": [2.37], "Pd–Se": [2.43, 2.44]}, "band_gap_eV": {"HSE06": 2.21, "screened hybrid": 2.8, "r²SCAN+rVV10": 1.61, "rev-vdW-DF2": 1.39, "r²SCAN+rVV10 with spin–orbit coupling": 1.6, "G₀W₀ from r²SCAN, on HSE06's structure": 2.54}, "valence_band_from_the_vacuum_eV": {"HSE06": -5.97, "screened hybrid": -6.3, "r²SCAN+rVV10": -5.61, "rev-vdW-DF2": -5.6, "r²SCAN+rVV10 with spin–orbit coupling": -5.61}, "static_screening_length_in_r²SCAN+rVV10_Å": 28.5, "formation_energy_eV_per_formula_unit": {"HSE06": -1.3, "r²SCAN+rVV10": -0.51, "rev-vdW-DF2": -0.38}}, "states": [{"charge": 1, "method": "HSE06", "net_spin_μB": 1, "structure": "One Ni lies 0.30 Å beyond the sheet's outer plane of atoms, in a hollow, with 3 Se at 2.21, 2.26 and 2.50 Å and 2 Pd at 2.46 and 2.73 Å. Of the host's atoms, these have drawn apart: Se–Se from 2.37 to 3.24 Å. The sheet bends by 0.6 Å across the cell.", "largest_moments_μB": ["Ni 1.17", "Se -0.11", "Se -0.09"], "Bader_charges_e": ["Ni +0.58"], "charge_correction_eV": 0.7, "nearest_atoms": ["Ni 0.00 0.00 -1.45", "Se -2.14 0.36 -1.83", "Se -0.42 -1.33 0.33", "Pd 1.95 -0.69 -0.11", "Se 1.09 1.62 0.10", "Pd -1.19 2.36 -0.77"]}, {"charge": 0, "method": "HSE06", "net_spin_μB": 2, "structure": "One Ni lies in the sheet's middle plane, bridging two atoms, with 2 Se at 2.23 Å and 4 Pd at 2.83 (×2) and 2.96 (×2) Å. Of the host's atoms, these have drawn apart: Se–Se from 2.37 to 4.46 Å. The sheet bends by 0.6 Å across the cell.", "largest_moments_μB": ["Ni 1.47", "Se 0.16", "Se 0.16"], "Bader_charges_e": ["Ni +0.65"], "nearest_atoms": ["Ni 0.00 0.00 0.02", "Se 0.98 -0.95 1.78", "Se -0.97 0.93 -1.76", "Pd -2.81 0.06 -0.32", "Pd 2.81 -0.07 0.32", "Pd -0.11 2.92 -0.48", "Pd 0.12 -2.93 0.49", "Se 2.01 2.20 0.63", "Se -2.00 -2.22 -0.62"], "next_states_found": [{"higher_by_eV": {"HSE06": 0.11}, "net_spin_μB": 2, "structure": "One Se lies 0.97 Å outwards and 0.64 Å sideways from a site of Se, with 1 Ni at 2.24 Å and 2 Pd at 2.46 and 2.50 Å. From it, that site's other neighbours are 1 Se at 4.05 Å. One Ni lies 1.33 Å sideways from a site of Se, with 3 Se at 2.24, 2.28 and 2.59 Å and 2 Pd at 2.53 and 2.78 Å. The sheet bends by 0.5 Å across the cell."}, {"higher_by_eV": {"HSE06": 0.48}, "net_spin_μB": 0, "structure": "One Ni lies 0.72 Å from the sheet's middle plane, in a hollow, with 3 Se at 2.14, 2.17 and 2.32 Å and 2 Pd at 2.48 and 2.62 Å. Of the host's atoms, these have drawn apart: Se–Se from 2.37 to 3.42 Å. The sheet bends by 0.7 Å across the cell."}]}, {"charge": -1, "method": "HSE06", "net_spin_μB": 1, "structure": "One Ni lies 0.05 Å from the sheet's middle plane, bridging two atoms, with 3 Se at 2.23 (×2) and 2.69 Å and 3 Pd at 2.82, 2.84 and 2.93 Å. Of the host's atoms, these have drawn apart: Se–Se from 2.37 to 4.44 Å. The sheet bends by 0.7 Å across the cell.", "largest_moments_μB": ["Ni 0.94", "Se 0.05"], "Bader_charges_e": ["Ni +0.41"], "charge_correction_eV": 0.7, "nearest_atoms": ["Ni 0.00 0.00 -0.01", "Se 1.10 -0.73 1.78", "Se -0.92 1.11 -1.72", "Se -1.81 -1.92 -0.56", "Pd -2.79 0.29 -0.28", "Pd 0.24 -2.77 0.60", "Pd 2.91 0.12 0.30", "Se 2.01 2.36 0.56", "Pd -0.07 3.14 -0.56"], "next_states_found": [{"higher_by_eV": {"HSE06": 0.66}, "net_spin_μB": 3, "structure": "One Se lies 1.15 Å outwards and 0.43 Å sideways from a site of Se, with 1 Ni at 2.23 Å and 2 Pd at 2.50 and 2.59 Å. From it, that site's other neighbours are 1 Se at 4.48 Å. One Ni lies 0.51 Å inwards and 0.84 Å sideways from a site of Se, with 2 Se at 2.23 and 2.25 Å and 4 Pd at 2.70, 2.88, 2.91 and 3.13 Å. The sheet bends by 0.6 Å across the cell."}]}], "lowest_neutral_shapes_of_the_search": [{"method": "r²SCAN+rVV10, roughly, in the small cell", "above_the_lowest_eV": 0.0, "net_spin_μB": 2, "structure": "One Ni lies in the sheet's middle plane, bridging two atoms, with 2 Se at 2.21 Å and 4 Pd at 2.77 (×2) and 2.95 (×2) Å. Of the host's atoms, these have drawn apart: Se–Se from 2.39 to 4.42 Å. The sheet bends by 0.5 Å across the cell."}, {"method": "r²SCAN+rVV10, roughly, in the small cell", "above_the_lowest_eV": 0.12, "net_spin_μB": 0, "structure": "One Ni lies 0.56 Å from the sheet's middle plane, in a hollow, with 3 Se at 2.14, 2.17 and 2.26 Å and 2 Pd at 2.44 and 2.58 Å. Of the host's atoms, these have drawn apart: Se–Se from 2.39 to 3.47 Å. The sheet bends by 0.6 Å across the cell."}, {"method": "r²SCAN+rVV10, roughly, in the small cell", "above_the_lowest_eV": 0.37, "net_spin_μB": 0, "structure": "One Ni lies 0.31 Å beyond the sheet's outer plane of atoms, in a hollow, with 3 Se at 2.17 (×2) and 2.36 Å and 3 Pd at 2.54, 3.03 and 3.15 Å. Of the host's atoms, these have drawn apart: Se–Se from 2.39 to 3.40 Å. The sheet bends by 0.4 Å across the cell."}, {"method": "r²SCAN+rVV10, roughly, in the small cell", "above_the_lowest_eV": 0.45, "net_spin_μB": 0, "structure": "One Se lies 0.98 Å outwards and 0.47 Å sideways from a site of Se, with 1 Ni at 2.18 Å and 2 Pd at 2.49 Å. From it, that site's other neighbours are 1 Se at 4.34 Å. One Ni lies 0.65 Å inwards and 0.81 Å sideways from a site of Se, with 3 Se at 2.18, 2.21 and 2.52 Å and 3 Pd at 2.69 and 2.79 (×2) Å. The sheet bends by 0.5 Å across the cell."}], "run_times": ["r²SCAN+rVV10 single point in our DFT code (48 atoms): 26 s on 4 vCPUs (AMD EPYC).", "r²SCAN+rVV10 rough relaxations of the search, up to eight in turn, in our DFT code, 26 runs (49 atoms): 90 to 5,185 s each on 4 vCPUs (AMD EPYC, Intel Xeon).", "relaxations with a learned potential, and not DFT (49 atoms): 4 s on one shared H100.", "relaxations with the learned potential PET-MAD, and not DFT (49 atoms): 194 s on 16 vCPUs (Intel Xeon).", "r²SCAN+rVV10 single point in our DFT code, 6 runs (72 to 73 atoms): 30 to 184 s each on 16 vCPUs (AMD EPYC, Intel Xeon).", "r²SCAN+rVV10 relaxation in our DFT code, 17 runs (73 atoms): 105 to 701 s each on 16 vCPUs (AMD EPYC, Intel Xeon, Intel Xeon Platinum 8488C).", "HSE06 single point in our DFT code (72 atoms): 16 s on one H200.", "HSE06 relaxation in our DFT code, 17 runs (73 atoms): 195 to 2,801 s each on 16 vCPUs (AMD EPYC, AMD EPYC 9755, Intel Xeon).", "HSE06 search for a lower electronic state in our DFT code, 4 runs (73 atoms): 906 to 2,465 s each on 32 vCPUs (AMD EPYC, Intel Xeon).", "r²SCAN+rVV10 search for a lower electronic state in our DFT code, 6 runs (73 atoms): 336 to 701 s each on 16 vCPUs (AMD EPYC, Intel Xeon, Intel Xeon 6975P-C, Intel Xeon Platinum 8488C).", "screened hybrid single point in our DFT code (72 atoms): 26 s on one H200.", "screened hybrid single point with a search for a lower electronic state in our DFT code, 4 runs (73 atoms): 46 to 104 s each on one H100.", "rev-vdW-DF2 single point in our DFT code (72 atoms): 23 s on 16 vCPUs (AMD EPYC).", "rev-vdW-DF2 relaxation with a search for a lower electronic state in our DFT code, 4 runs (73 atoms): 140 to 307 s each on 16 vCPUs (AMD EPYC, Intel Xeon, Intel Xeon 6975P-C).", "r²SCAN+rVV10 spin–orbit single point in our DFT code (72 atoms): 11 s on one H200.", "r²SCAN+rVV10 spin–orbit single point with a search for a lower electronic state in our DFT code, 4 runs (73 atoms): 24 to 35 s each on one H100."]}